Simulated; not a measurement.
{"formula": "LiYF4", "space_group": "I4_1/a", "property": "the gap in a hybrid made for molecules, with unscreened exchange at long range", "method": {"name": "a long-range corrected hybrid, starting from the crystal as relaxed in r²SCAN", "program": "dft", "settings": {"hybrid": "LC-wPBE"}, "run_in": "LC-ωPBE", "as_run": ["The DFT code calculated the crystal as relaxed in r²SCAN, with no atom moved, in LC-ωPBE, which has no exact exchange at short range and 100% at long range, on PBE."], "in_general": "CAM-B3LYP (Yanai et al., 2004) and LC-ωPBE (Vydrov and Scuseria, 2006) lack a crystal's screening. Spin–orbit coupling and zero-point motion are left out. Allowing for those, in our tests CAM-B3LYP's gaps were 1 to 3 eV too wide in semiconductors and main-group oxides, and LC-ωPBE's 4 to 5, reaching 5 and 7 with partly filled d shells. CAM-B3LYP was within about 1 eV in alkali halides and alkaline-earth fluorides. The DFT code gives the levels and the moments. Our own scripts find the band edges, taking levels between the k-mesh's points from a like hybrid of shorter range."}, "notes": ["The DFT code calculated the crystal as relaxed in r²SCAN, with no atom moved, in LC-ωPBE, which has no exact exchange at short range and 100% at long range, on PBE."], "structure": {"origin_choice": 2, "cell": {"a": 5.158, "c": 10.728}, "sites": [["Li", "4a", 0, 0.25, 0.125], ["Y", "4b", 0, 0.25, 0.625], ["F", "16f", 0.1636, 0.0306, 0.7941]], "relaxed_in": "r²SCAN", "starting_structure": "a measured one from the Crystallography Open Database"}, "values": {"band_gap_by_LC-ωPBE_in_eV": 16.03}, "notes_on_the_results": {"notes": ["Band gap (LC-ωPBE): 16.03 eV, direct, at Γ. r²SCAN's own gap is 8.92 eV, from the zone-boundary point k = (0, 0, 1) to Γ, and its least direct gap is 8.96 eV. Here k is in the reciprocal axes of the conventional cell."]}, "run_times": {"this_calculation": ["LC-ωPBE single point (12 atoms, 32 k-points): 14 s on 16 vCPUs (AMD EPYC).", "The DFT code, double-range-separated hybrid single point with band energies (12 atoms, 32 k-points, bands at 5 k-points): 24 s on 16 vCPUs (AMD EPYC).", "Together these used 10 vCPU-minutes."]}}